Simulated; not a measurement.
{"formula": "C8H20AlNO", "space_group": "P-1", "property": "electric field gradients and quadrupole couplings", "method": {"name": "r²SCAN+rVV10", "program": "dft", "known_error": "In our tests on 74 crystals, 83 quadrupole couplings of various elements lay typically 10% from the measured ones, and within 25% four times in five, though small ones can be far off."}, "notes": ["The gradients are for atoms at rest. Vzz is the tensor's principal value of largest size. A coupling is the size of eQVzz/h, for the isotope's tabulated quadrupole moment Q (Stone, IAEA, INDC(NDS)-0833, 2021). A site's number counts its element's sites in the structure's order.", "Our tests had no ²H, and no ¹⁴N in a molecule. Where water or a CH₃, NH₃ or NH₄ group turns, a measured coupling is an average, and can be far smaller.", "The remaining notes are on the crystal's structure and ground state.", "In a crystal of molecules, the gap in r²SCAN+rVV10 was typically 35 to 45% narrower than by G₀W₀ in our tests."], "caution": "Some of these results are doubtful; see the notes after them.", "values": {"sites": {"N": {"Vzz_1e21_V_per_m2": -15.2, "asymmetry": 0.86, "isotope": "14N", "quadrupole_coupling_size_MHz": 7.52, "highest_NQR_line_MHz": 7.26}, "H1": {"Vzz_1e21_V_per_m2": 2.78, "asymmetry": 0.02, "isotope": "2H", "quadrupole_coupling_size_MHz": 0.192, "highest_NQR_line_MHz": 0.145}, "H2": {"Vzz_1e21_V_per_m2": 2.59, "asymmetry": 0.05, "isotope": "2H", "quadrupole_coupling_size_MHz": 0.179, "highest_NQR_line_MHz": 0.136}, "H3": {"Vzz_1e21_V_per_m2": 2.88, "asymmetry": 0.03, "isotope": "2H", "quadrupole_coupling_size_MHz": 0.199, "highest_NQR_line_MHz": 0.151}, "H4": {"Vzz_1e21_V_per_m2": 2.84, "asymmetry": 0.03, "isotope": "2H", "quadrupole_coupling_size_MHz": 0.196, "highest_NQR_line_MHz": 0.148}, "H5": {"Vzz_1e21_V_per_m2": 2.82, "asymmetry": 0.03, "isotope": "2H", "quadrupole_coupling_size_MHz": 0.195, "highest_NQR_line_MHz": 0.148}, "H6": {"Vzz_1e21_V_per_m2": 2.93, "asymmetry": 0.06, "isotope": "2H", "quadrupole_coupling_size_MHz": 0.202, "highest_NQR_line_MHz": 0.155}, "H7": {"Vzz_1e21_V_per_m2": 2.77, "asymmetry": 0.03, "isotope": "2H", "quadrupole_coupling_size_MHz": 0.192, "highest_NQR_line_MHz": 0.145}, "H8": {"Vzz_1e21_V_per_m2": 2.93, "asymmetry": 0.05, "isotope": "2H", "quadrupole_coupling_size_MHz": 0.202, "highest_NQR_line_MHz": 0.154}, "H9": {"Vzz_1e21_V_per_m2": 2.8, "asymmetry": 0.03, "isotope": "2H", "quadrupole_coupling_size_MHz": 0.194, "highest_NQR_line_MHz": 0.147}, "H10": {"Vzz_1e21_V_per_m2": 2.89, "asymmetry": 0.06, "isotope": "2H", "quadrupole_coupling_size_MHz": 0.2, "highest_NQR_line_MHz": 0.153}, "H11": {"Vzz_1e21_V_per_m2": 2.81, "asymmetry": 0.04, "isotope": "2H", "quadrupole_coupling_size_MHz": 0.194, "highest_NQR_line_MHz": 0.147}, "H12": {"Vzz_1e21_V_per_m2": 2.83, "asymmetry": 0.02, "isotope": "2H", "quadrupole_coupling_size_MHz": 0.196, "highest_NQR_line_MHz": 0.148}, "H13": {"Vzz_1e21_V_per_m2": 2.91, "asymmetry": 0.05, "isotope": "2H", "quadrupole_coupling_size_MHz": 0.201, "highest_NQR_line_MHz": 0.154}, "H14": {"Vzz_1e21_V_per_m2": 2.83, "asymmetry": 0.02, "isotope": "2H", "quadrupole_coupling_size_MHz": 0.196, "highest_NQR_line_MHz": 0.148}, "H15": {"Vzz_1e21_V_per_m2": 2.81, "asymmetry": 0.05, "isotope": "2H", "quadrupole_coupling_size_MHz": 0.195, "highest_NQR_line_MHz": 0.149}, "H16": {"Vzz_1e21_V_per_m2": 2.69, "asymmetry": 0.05, "isotope": "2H", "quadrupole_coupling_size_MHz": 0.186, "highest_NQR_line_MHz": 0.142}, "H17": {"Vzz_1e21_V_per_m2": 2.89, "asymmetry": 0.05, "isotope": "2H", "quadrupole_coupling_size_MHz": 0.2, "highest_NQR_line_MHz": 0.152}, "H18": {"Vzz_1e21_V_per_m2": 2.84, "asymmetry": 0.03, "isotope": "2H", "quadrupole_coupling_size_MHz": 0.196, "highest_NQR_line_MHz": 0.148}, "H19": {"Vzz_1e21_V_per_m2": 2.78, "asymmetry": 0.02, "isotope": "2H", "quadrupole_coupling_size_MHz": 0.192, "highest_NQR_line_MHz": 0.145}, "H20": {"Vzz_1e21_V_per_m2": 2.82, "asymmetry": 0.02, "isotope": "2H", "quadrupole_coupling_size_MHz": 0.195, "highest_NQR_line_MHz": 0.147}, "Al": {"Vzz_1e21_V_per_m2": 6.42, "asymmetry": 0.9, "Vzz_axis": "at 55° to its shortest bond (to O)", "isotope": "27Al", "quadrupole_coupling_size_MHz": 22.7, "highest_NQR_line_MHz": 6.12}, "C1": {"Vzz_1e21_V_per_m2": 0.64, "asymmetry": 0.51}, "C2": {"Vzz_1e21_V_per_m2": 0.41, "asymmetry": 0.49}, "C3": {"Vzz_1e21_V_per_m2": 2.29, "asymmetry": 0.12}, "C4": {"Vzz_1e21_V_per_m2": -2.01, "asymmetry": 0.14}, "C5": {"Vzz_1e21_V_per_m2": -1.98, "asymmetry": 0.13}, "C6": {"Vzz_1e21_V_per_m2": 2.42, "asymmetry": 0.27}, "C7": {"Vzz_1e21_V_per_m2": 0.72, "asymmetry": 0.09}, "C8": {"Vzz_1e21_V_per_m2": 0.61, "asymmetry": 0.49}, "O": {"Vzz_1e21_V_per_m2": 20.3, "asymmetry": 0.41, "isotope": "17O", "quadrupole_coupling_size_MHz": 12.5, "highest_NQR_line_MHz": 3.65}}}, "structure": {"cell": {"a": 7.793, "b": 8.065, "c": 9.274, "alpha": 67.19, "beta": 84.56, "gamma": 69.69}, "sites": [["N", "2i", 0.2442, 0.4278, 0.2089], ["H", "2i", 0.0331, 0.1918, 0.3932], ["H", "2i", 0.0405, 0.585, 0.3185], ["H", "2i", 0.0537, 0.797, 0.0365], ["H", "2i", 0.0923, 0.3037, 0.5025], ["H", "2i", 0.0806, 0.8919, 0.1714], ["H", "2i", 0.1641, 0.8318, 0.7917], ["H", "2i", 0.2043, 0.0583, 0.5453], ["H", "2i", 0.2495, 0.1219, 0.9344], ["H", "2i", 0.2745, 0.7852, 0.0802], ["H", "2i", 0.2799, 0.7056, 0.6728], ["H", "2i", 0.2619, 0.6926, 0.4116], ["H", "2i", 0.2587, 0.0758, 0.2053], ["H", "2i", 0.2792, 0.2672, 0.7431], ["H", "2i", 0.3158, 0.4427, 0.4967], ["H", "2i", 0.3837, 0.6578, 0.8509], ["H", "2i", 0.41, 0.231, 0.3967], ["H", "2i", 0.437, 0.2027, 0.8938], ["H", "2i", 0.4272, 0.9431, 0.3596], ["H", "2i", 0.4434, 0.5453, 0.3399], ["H", "2i", 0.4742, 0.109, 0.1839], ["Al", "2i", 0.1566, 0.4812, 0.9019], ["C", "2i", 0.1435, 0.7761, 0.1294], ["C", "2i", 0.1466, 0.1969, 0.45], ["C", "2i", 0.1727, 0.5858, 0.265], ["C", "2i", 0.2518, 0.6914, 0.7944], ["C", "2i", 0.2905, 0.2457, 0.8664], ["C", "2i", 0.2948, 0.2354, 0.3348], ["C", "2i", 0.3069, 0.5628, 0.3864], ["C", "2i", 0.3678, 0.0828, 0.2659], ["O", "2i", 0.0999, 0.446, 0.1082]], "relaxed_in": "r²SCAN+rVV10", "starting_structure": "a measured one from the Crystallography Open Database"}, "ground_state": {"method": "r²SCAN+rVV10", "program": "dft", "energy_above_hull_meV_per_atom": 201, "magnetic_order": "none"}, "notes_on_the_results": {"notes": ["By Löwdin's projections, Al's p orbital along the axis of Vzz holds 0.26 electrons, and the two across it 0.46 each on average. These counts move charge from anions to cations, so they compare only between sites with like neighbours, and to about 0.03 electron. In our tests an imbalance of under 0.2 electron followed the gradient poorly.", "Where the asymmetry is near 1, Vzz's sign and axis say little.", "The remaining notes are on the crystal's structure and ground state.", "Its volume ends 5% smaller than in the measured structure from which it began. The calculation leaves out thermal and zero-point expansion."]}, "run_times": {"this_property": ["r²SCAN+rVV10 single point with electric field gradients (62 atoms, 80 k-points): 10 s on 16 vCPUs (AMD EPYC).", "r²SCAN+rVV10 single point (62 atoms, 80 k-points): 55 s on 16 vCPUs (Intel Xeon).", "Together these used 17 vCPU-minutes."]}}